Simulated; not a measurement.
{"formula": "MgAg4Zn8", "space_group": "Pmm2", "property": "relaxed structure and formation energy", "method": {"name": "r²SCAN", "program": "dft", "known_error": "On alloys and other crystals with few anions or none in our tests, it missed measured formation enthalpies by 0.05 eV per atom and volumes by 1.5% on average. Its competing phases and elements may have used any of our builds. Put on one zero, their energies agreed within 0.13 meV per atom in nine of ten, but about one magnetic run in fifty ended in another state."}, "notes": ["A learned potential took the relaxation's first steps, and DFT finished it. No distortion of lower symmetry was looked for, except any that an order of spins or orbitals brings, so the crystal may be unstable against one.", "The hull is built from a list of measured and predicted phases of these elements, in the same method. Most of those were relaxed by a learned potential and then loosely by DFT, which in a few left the potential's cell as it was.", "In our tests the cohesive energies of 22 transition metals missed by 0.4 eV per atom on average, and a compound carries its elements' errors in proportion.", "The states at the Fermi level are averaged over about 0.1 eV.", "A label such as Ag1 counts that element's sites, in the structure's order.", "The formation energy is relative to hcp Mg, fcc Ag and hcp Zn.", "Our list of phases has no other structure of this formula, so none was compared."], "values": {"formation_energy_eV_per_atom": -0.002, "energy_above_hull_meV_per_atom": 76, "cohesive_energy_eV_per_atom": 1.92, "band_gap_eV": 0.0, "states_at_fermi_level_per_eV_per_atom": 0.27, "unenhanced_sommerfeld_coefficient_mJ_per_K2_per_mol_of_atoms": 0.63, "density_g_per_cm3": 7.74, "volume_Å3_per_atom": 16.15, "magnetic_order": "none", "dimensions_of_bonding": 3, "is_polar": true, "nearest_neighbours_Å": {"Zn–Zn": 2.63, "Ag–Zn": 2.71, "Mg–Zn": 2.71}, "neighbours": {"Mg": "3 Zn (1 at 2.71 and 2 at 2.76 Å), 2 Mg at 2.85 Å and 4 Ag at 3.07 Å", "Ag1, Ag2 and Ag3": "10 Zn at 2.71 to 2.83 Å and 2 Ag at 2.85 Å [anticuboctahedron]", "Ag4": "6 Zn (4 at 2.79 and 2 at 2.94 Å), 2 Ag at 2.85 Å and 4 Mg at 3.07 Å", "Zn1 and Zn8": "8 Zn at 2.68 to 2.90 Å and 4 Ag at 2.72 to 2.79 Å [anticuboctahedron]", "Zn2": "4 Zn (2 at 2.63 and 2 at 2.85 Å), 1 Mg at 2.71 Å and 6 Ag (2 at 2.76 and 4 at 2.79 Å)", "Zn3": "8 Zn (4 at 2.64, 2 at 2.85 and 2 at 2.98 Å) and 2 Ag at 2.80 Å", "Zn4 and Zn6": "6 Zn at 2.63 to 2.90 Å and 6 Ag at 2.71 to 2.94 Å [anticuboctahedron]", "Zn5": "6 Zn (4 at 2.64 and 2 at 2.85 Å), 2 Mg at 2.76 Å and 2 Ag at 2.76 Å", "Zn7": "6 Zn (2 at 2.69, 2 at 2.85 and 2 at 2.98 Å) and 6 Ag (4 at 2.71 and 2 at 2.83 Å) [anticuboctahedron]"}, "lowest_mixture_of_other_formulas": [{"formula": "AgZn2", "space_group": "Fd-3m", "share_of_atoms": 0.669, "formation_energy_eV_per_atom": -0.048, "structure_is_by_analogy": true}, {"formula": "Mg2AgZn3", "space_group": "R-3m", "share_of_atoms": 0.231, "formation_energy_eV_per_atom": -0.176, "structure_is_from": "Alexandria"}, {"formula": "Ag6Zn7", "space_group": "R-3m", "share_of_atoms": 0.1, "formation_energy_eV_per_atom": -0.052, "structure_is_from": "Alexandria"}], "energy_above_that_mixture_meV_per_atom": 76}, "structure": {"cell": {"a": 2.845, "b": 4.307, "c": 17.131}, "sites": [["Mg", "1a", 0, 0, 0], ["Ag", "1a", 0, 0, 0.2757], ["Ag", "1b", 0, 0.5, 0.466], ["Ag", "1c", 0.5, 0, 0.7038], ["Ag", "1d", 0.5, 0.5, 0.9035], ["Zn", "1a", 0, 0, 0.5638], ["Zn", "1a", 0, 0, 0.8419], ["Zn", "1b", 0, 0.5, 0.1708], ["Zn", "1b", 0, 0.5, 0.7535], ["Zn", "1c", 0.5, 0, 0.1377], ["Zn", "1c", 0.5, 0, 0.418], ["Zn", "1d", 0.5, 0.5, 0.3234], ["Zn", "1d", 0.5, 0.5, 0.6063]], "relaxed_in": "r²SCAN", "before_relaxation": {"source": "a calculated one from the Alexandria database", "space_group": "Pmm2", "cell": {"a": 3.01, "b": 4.342, "c": 16.7}, "sites": [["Mg", "1a", 0, 0, 0], ["Ag", "1a", 0, 0, 0.2713], ["Ag", "1b", 0, 0.5, 0.4534], ["Ag", "1c", 0.5, 0, 0.6992], ["Ag", "1d", 0.5, 0.5, 0.9002], ["Zn", "1a", 0, 0, 0.5588], ["Zn", "1a", 0, 0, 0.8384], ["Zn", "1b", 0, 0.5, 0.1526], ["Zn", "1b", 0, 0.5, 0.7444], ["Zn", "1c", 0.5, 0, 0.1359], ["Zn", "1c", 0.5, 0, 0.4125], ["Zn", "1d", 0.5, 0.5, 0.3084], ["Zn", "1d", 0.5, 0.5, 0.5958]]}}, "notes_on_the_results": {"notes": ["No lower state came from starting with parallel spins."]}, "run_times": {"relaxation_and_ground_state": ["The learned potential PET-MAD, first guess at the structure, which DFT may not use (13 atoms): 19 s on 4 vCPUs (AMD EPYC).", "r²SCAN single point, 5 runs (13 atoms): from 20 s (168 k-points, light settings) to 52 s (384 k-points) on 4 vCPUs (Intel Xeon), summing to 3.1 min.", "r²SCAN relaxation, 2 runs (13 atoms): 31 s (196 k-points, 6 steps) and 47 s (384 k-points, 8 steps) on 16 vCPUs.", "r²SCAN single point with band energies (13 atoms, 224 k-points, bands at 220 k-points): 37 s on 16 vCPUs (Intel Xeon).", "Together these used 44 vCPU-minutes."]}}